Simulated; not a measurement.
{"formula": "Zn3Al9S16", "space_group": "R3m", "property": "orbital make-up of the electronic states", "method": {"name": "r²SCAN, with Löwdin's projections of the states", "program": "our DFT code", "known_error": "In our tests on 61 crystals, our DFT code and VASP agreed within 0.05 eV on a centre and 1 point on a share nine times in ten, but another choice of orbitals often changes a share by 10 to 60% of itself, and typically moves a centre by 0.1 eV, or by 0.3 for an early metal's d and 0.7 for a metal's p."}, "notes": ["Our DFT code projects the states on free atoms' orbitals, made orthogonal by Löwdin's method, and our own script averages over energy, so counts and shares are approximate.", "A shell's centre is the mean energy of the middle 80% of its filled states, over all its element's atoms, and its marks are the means around their 10% and 90% points. Its count includes its share of the bonds, so a formally empty shell has one too.", "In our tests against measurement (in arXiv:1505.05245 and arXiv:2007.11150), r²SCAN put the d states of Zn and Cd 1.6 to 3.2 eV too high.", "Energies are from the Fermi level, and states are counted down to −17 eV. A shell may have gaps between its marks, so its centre is a mean and needn't be a level. Weight in a distant band can pull a mark far out, and the centre too.", "Densities of states are of both spins, and are converged to about 5%, except beside narrow peaks and in dips. Those at the Fermi level are averaged over about 0.1 eV, so beside a steep edge they take in its tail."], "caution": "Some of these results are doubtful; see the notes after them.", "structure": {"cell": {"a": 7.091, "c": 34.642}, "sites": [["Zn", "3a", 0, 0, 0], ["Zn", "3a", 0, 0, 0.125], ["Zn", "3a", 0, 0, 0.5003], ["Al", "3a", 0, 0, 0.3143], ["Al", "3a", 0, 0, 0.6242], ["Al", "3a", 0, 0, 0.8119], ["Al", "9b", 0.1642, 0.8358, 0.895], ["Al", "9b", 0.1651, 0.8349, 0.3961], ["S", "3a", 0, 0, 0.1929], ["S", "3a", 0, 0, 0.4332], ["S", "3a", 0, 0, 0.6902], ["S", "3a", 0, 0, 0.933], ["S", "9b", 0.1541, 0.8459, 0.7688], ["S", "9b", 0.1566, 0.8434, 0.2699], ["S", "9b", 0.1782, 0.8218, 0.0226], ["S", "9b", 0.1788, 0.8212, 0.5219]], "relaxed_in": "r²SCAN", "starting_structure": "a guess, made by putting other elements into another crystal's structure, and relaxing or resizing it with learned potentials"}, "values": {"filled_shells": {"Zn 3d": {"electrons_per_atom": 10.0, "centre_eV": -9.28, "lower_mark_eV": -9.6, "upper_mark_eV": -8.2}, "Al 3p": {"electrons_per_atom": 1.6, "centre_eV": null, "lower_mark_eV": null, "upper_mark_eV": -4.7}, "S 3p": {"electrons_per_atom": 4.8, "centre_eV": -5.73, "lower_mark_eV": -8.7, "upper_mark_eV": -3.8}}, "states_at_the_fermi_level_per_eV_per_atom": 0.11, "mean_states_per_eV_per_atom_in_ranges_from_the_fermi_level": {"−1.5 to 0 eV": 0.024, "−0.3 to 0 eV": 0.087, "0 to 0.3 eV": 0.13, "0 to 1.5 eV": 0.29}, "shares_at_the_fermi_level_percent": {"S 3p": 18, "Al 3p": 17, "the rest": 65}, "states_at_the_fermi_level_per_eV_per_atom_of_its_element": {"Zn 3d": 0.002, "Al 3p": 0.057, "S 3p": 0.034}}, "ground_state": {"method": "r²SCAN", "program": "our DFT code", "energy_above_hull_meV_per_atom": 31, "magnetic_order": "none"}, "notes_on_the_results": {"notes": ["Part of Al 3p lies far down, among the s bands, which pull its lower mark down to −16.1 eV, and can pull its centre too, which comes out at −9.48 eV, so neither is given as a value.", "Within 1.5 eV of the Fermi level the density of states, per eV and atom and averaged over about 0.1 eV, is highest (0.44) at +1.45 eV. Unaveraged, it is under 0.002, as in a gap or a very light band, from about −3.30 to −0.60 eV.", "The rest of the states lies in shells that aren't named, such as most elements' outer s, or in no orbital, as between the atoms. At the Fermi level it is so large that the named shells are a poor description. Most metals' empty p shells aren't projected on, so their neighbours' counts and shares take in part of that weight.", "The remaining notes are on the crystal's structure and ground state.", "The ground state's Fermi level lies about 0.6 eV above a gap of about 2.7 eV, with 1 electron between them for every 28 atoms."]}, "run_times": {"this_property": ["Our DFT code, r²SCAN single point with density of states (28 atoms, 6×6×6 k-mesh, 11×11×11 k-mesh for the density of states): 1.9 min on 16 vCPUs (AMD EPYC)."]}}